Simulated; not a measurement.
{"material": "amorphous SiO₂/largely crystalline HfO₂ with an oxide layer of 75% Ba and 25% Nb", "family": "dipole layers between amorphous silica and largely crystalline hafnia", "design": {"dopant": "Nb", "codopant": "Ba", "share": 75}, "added_cations_1e14_per_cm2": {"Ba": 5.44, "Nb": 1.81}, "method": "Learned potentials made this structure. NEP89 quenched the two films, and PET-MAD relaxed them, and then, with every mass set to 25 u, melted the middle of the stack at 5000 K, held it at 3200 K for 4.5 ps, cooled it to 1400 K in 9 ps and then to 100 K, and relaxed it. r²SCAN at 500 eV (PAW, Γ point, dipole correction) then relaxed it for up to 12 steps, towards 0.12 eV/Å. Atoms tagged 0 stayed where the potentials put them, and those tagged 2 moved as one body. The undoped stacks' and crystalline oxides' values were calculated beforehand in the DFT code, with the same PAW files. A threshold shift is the vacuum step of a blank, which is the same stack with a layer of HfO₂, less this stack's.", "check_against_measurements": "This method missed its check: for six elements, differences between mean shifts were 0.32 V off, where 0.25 was allowed and predicting no change gives 0.44. That supports a large change's direction, and not its size. The other quantities are unchecked. No measured shift was compared for Ba. No measured shift was compared for Nb.", "limits": "There is no silicon channel, gate metal or fixed charge, and the layer was put at the interface by hand. The potentials have no explicit long-range electrostatics. PET-MAD's energies favour large dipoles more than r²SCAN's do, so it probably exaggerates differences between layers. The slab's free faces can set its gap. The melt's height is fixed by an assumed volume for each oxide, which the added thickness mostly repeats.", "note": "This is one small glass. Its step scatters from glass to glass by 0.6 to 1.2 V, depending on the layer, so only the mean of many is a prediction. A state's shares are as the DFT code divides it among the atoms, and another division would give other shares.", "zero_of_the_shifts": "The blank only adds HfO₂ to HfO₂, which should shift nothing, yet its vacuum step lies 0.26 ± 0.05 V from that of the stack with no layer, for an unknown cause. So the zero of these shifts is unsure by about that much, and those from the blank were mostly more negative than the measured ones.", "threshold_shift_of_all_cells_V": {"mean": -1.18, "standard_error": 0.075, "cells": 127, "mean_from_the_stack_with_no_layer": -0.92}, "r2SCAN": {"vacuum_step_hafnia_less_silica_eV": -0.325, "slab_gap_eV": 3.64, "highest_filled_state_shares": {"O": 0.92, "Si": 0.0, "Hf": 0.02, "Ba": 0.06, "Nb": 0.0}, "lowest_empty_state_shares": {"O": 0.37, "Si": 0.01, "Hf": 0.06, "Ba": 0.04, "Nb": 0.52}, "threshold_shift_V": -0.905, "largest_force_left_eV_per_angstrom": 0.098, "dopants": {"Ba": {"effective_coordination_number": 5.01, "oxygen_bond_angstrom": 2.647, "share_of_its_oxygens_on_Si": 0.18, "share_of_its_oxygens_on_Hf": 0.82}, "Nb": {"effective_coordination_number": 4.41, "oxygen_bond_angstrom": 1.916, "share_of_its_oxygens_on_Si": 0.22, "share_of_its_oxygens_on_Hf": 0.33}}, "Si_O_Si_bridges": 44, "oxygens_on_one_Si": 8, "O_O_bonds": 0}, "structure_from_the_learned_potentials": {"cell_angstrom": [10.5, 10.5, 30.0], "elements": "O Si O O Si Si O O O O O Si O Si O Si O O Si O O O O Si Si O Si O Si O Si O O O Si Si O O Si O O O Si O Si O Si Si Si O O O Si Si O O O Si O O O O O O O Si O O O O O O O O O Hf Hf O O O O O O O O Hf O O O O O O O Hf O O O O O O Hf Hf O O O O Hf O Hf Hf O O O Hf Hf O O O O Hf O O O Hf O Hf O O O Hf Hf Hf O Hf O Hf O Hf Hf Hf Hf O O Hf Ba O O Ba O Ba Nb O O O O O Nb O Ba O O Ba Ba", "tags": "1000001100100110001011011011110010101011100100010011000011100010000010102122111222221221122212122111122111111221111212211121222222222211112211111111111111111111111", "positions_angstrom": [[8.41, 9.413, 9.839], [5.124, 1.172, 6.437], [5.323, 3.706, 8.775], [8.865, 1.651, 6.14], [7.66, 2.62, 6.658], [10.136, 1.412, 7.11], [9.474, 2.942, 12.79], [4.439, 0.356, 10.485], [8.237, 4.099, 6.406], [4.528, 6.225, 8.781], [3.24, 0.268, 13.349], [8.641, 9.618, 8.266], [7.549, 8.554, 5.415], [5.652, 3.184, 17.21], [3.082, 2.283, 11.835], [0.167, 6.698, 8.801], [8.772, 8.165, 7.564], [3.753, 8.69, 9.242], [3.202, 10.177, 9.639], [9.89, 0.076, 7.988], [9.749, 4.013, 10.392], [5.657, 1.4, 12.917], [0.75, 8.021, 8.004], [9.586, 7.139, 11.829], [2.349, 0.819, 12.134], [2.434, 0.303, 8.3], [7.287, 8.713, 10.772], [8.028, 7.614, 11.693], [2.32, 3.477, 11.039], [1.435, 2.646, 9.975], [5.025, 7.752, 8.825], [9.002, 6.321, 5.596], [6.391, 1.874, 10.485], [10.246, 2.674, 8.138], [9.833, 1.353, 12.288], [6.013, 2.256, 8.971], [3.197, 6.67, 16.234], [3.163, 4.462, 7.377], [10.336, 2.642, 9.739], [3.321, 4.422, 10.217], [6.531, 9.844, 11.628], [3.552, 1.296, 6.056], [1.809, 5.321, 7.075], [0.897, 1.231, 12.678], [9.44, 5.14, 6.624], [1.423, 5.681, 8.628], [2.34, 0.419, 6.69], [10.126, 4.22, 11.962], [8.935, 7.883, 5.956], [7.305, 10.165, 7.542], [2.119, 10.277, 10.876], [1.013, 9.46, 14.998], [4.047, 4.688, 8.769], [1.264, 8.144, 6.455], [5.156, 1.198, 8.074], [0.493, 4.634, 6.355], [6.203, 7.906, 9.899], [5.716, 0.747, 11.455], [9.121, 0.133, 13.011], [9.471, 5.82, 8.102], [0.996, 1.225, 6.285], [10.416, 8.448, 5.552], [9.463, 5.598, 12.462], [2.024, 6.709, 6.209], [6.22, 2.295, 5.946], [6.49, 9.203, 6.494], [7.465, 2.416, 8.262], [5.609, 8.139, 7.349], [10.301, 7.042, 10.348], [2.268, 9.375, 6.168], [9.694, 1.442, 10.646], [5.518, 10.246, 5.759], [4.345, 5.081, 24.535], [8.217, 5.751, 20.519], [6.83, 10.33, 22.768], [8.305, 3.33, 24.154], [10.021, 6.85, 20.298], [4.093, 3.718, 14.112], [8.299, 8.178, 20.382], [1.58, 3.327, 22.769], [4.347, 8.579, 24.532], [6.827, 3.331, 22.772], [9.552, 3.338, 22.567], [4.348, 1.58, 24.532], [1.576, 6.893, 19.552], [5.715, 5.081, 23.062], [4.305, 10.332, 22.575], [9.305, 7.79, 15.652], [9.517, 3.382, 19.403], [1.58, 6.826, 22.771], [1.905, 1.575, 24.582], [9.6, 1.582, 24.521], [3.092, 1.342, 20.134], [0.466, 5.077, 23.054], [5.573, 8.426, 20.914], [7.159, 8.581, 24.583], [1.904, 5.074, 24.584], [4.604, 6.783, 18.98], [3.028, 9.052, 20.414], [5.547, 1.661, 20.999], [4.29, 1.872, 14.374], [0.469, 8.576, 23.052], [4.301, 6.832, 22.576], [5.798, 4.659, 20.648], [9.823, 0.068, 19.354], [2.806, 4.475, 20.391], [3.018, 1.312, 17.919], [7.236, 5.457, 18.275], [7.684, 4.066, 19.628], [0.47, 1.576, 23.051], [7.16, 1.579, 24.582], [4.467, 2.863, 18.332], [1.61, 10.433, 18.239], [4.849, 10.338, 20.264], [4.334, 3.24, 20.422], [1.905, 8.578, 24.582], [4.474, 10.484, 18.317], [6.829, 6.83, 22.772], [1.582, 10.327, 22.766], [3.279, 7.042, 20.429], [5.013, 8.551, 15.87], [6.871, 10.475, 19.674], [9.598, 5.082, 24.528], [0.962, 3.423, 20.125], [9.6, 8.578, 24.523], [8.306, 6.828, 24.156], [4.3, 3.335, 22.577], [9.552, 6.831, 22.567], [7.158, 5.08, 24.585], [3.05, 3.326, 24.161], [8.306, 10.328, 24.152], [5.717, 1.579, 23.06], [9.556, 10.33, 22.567], [3.052, 10.326, 24.158], [0.315, 8.711, 20.974], [5.144, 6.85, 16.862], [0.635, 1.618, 20.985], [6.71, 7.031, 19.747], [3.052, 6.826, 24.161], [5.718, 8.58, 23.06], [8.497, 10.073, 20.628], [1.544, 2.87, 18.266], [0.315, 5.125, 20.994], [1.346, 10.357, 20.216], [3.316, 8.336, 14.149], [1.27, 4.26, 12.05], [3.0, 1.69, 15.96], [6.894, 4.3, 14.289], [5.729, 2.161, 15.896], [6.647, 10.174, 16.939], [8.386, 6.4, 16.778], [7.031, 2.87, 18.024], [5.204, 4.623, 16.626], [10.307, 8.066, 12.901], [6.812, 6.438, 15.652], [8.976, 10.496, 15.675], [9.797, 9.332, 14.5], [6.826, 7.832, 17.936], [9.76, 1.804, 17.361], [9.632, 6.818, 18.29], [9.004, 4.845, 16.102], [1.203, 8.058, 17.27], [2.472, 4.344, 16.025]]}, "structure_after_r2SCAN": {"cell_angstrom": [10.5, 10.5, 30.0], "elements": "O Si O O Si Si O O O O O Si O Si O Si O O Si O O O O Si Si O Si O Si O Si O O O Si Si O O Si O O O Si O Si O Si Si Si O O O Si Si O O O Si O O O O O O O Si O O O O O O O O O Hf Hf O O O O O O O O Hf O O O O O O O Hf O O O O O O Hf Hf O O O O Hf O Hf Hf O O O Hf Hf O O O O Hf O O O Hf O Hf O O O Hf Hf Hf O Hf O Hf O Hf Hf Hf Hf O O Hf Ba O O Ba O Ba Nb O O O O O Nb O Ba O O Ba Ba", "tags": "1000001100100110001011011011110010101011100100010011000011100010000010102122111222221221122212122111122111111221111212211121222222222211112211111111111111111111111", "positions_angstrom": [[8.392, 9.418, 9.832], [5.124, 1.172, 6.437], [5.323, 3.706, 8.775], [8.865, 1.651, 6.14], [7.66, 2.62, 6.658], [10.136, 1.412, 7.11], [9.428, 2.97, 12.715], [4.384, 0.389, 10.459], [8.237, 4.099, 6.406], [4.528, 6.225, 8.781], [3.152, 0.237, 13.254], [8.641, 9.618, 8.266], [7.549, 8.554, 5.415], [5.429, 3.357, 16.88], [2.999, 2.254, 11.848], [0.167, 6.698, 8.801], [8.772, 8.165, 7.564], [3.753, 8.69, 9.242], [3.178, 10.169, 9.63], [9.89, 0.076, 7.988], [9.748, 4.069, 10.358], [5.593, 1.423, 12.852], [0.75, 8.021, 8.004], [9.606, 7.177, 11.808], [2.23, 0.778, 12.082], [2.434, 0.303, 8.3], [7.278, 8.714, 10.771], [8.04, 7.643, 11.702], [2.305, 3.497, 11.056], [1.424, 2.685, 9.974], [5.025, 7.752, 8.825], [9.002, 6.321, 5.596], [6.392, 1.839, 10.462], [10.246, 2.674, 8.138], [9.724, 1.38, 12.186], [6.013, 2.256, 8.971], [2.999, 6.777, 15.886], [3.163, 4.462, 7.377], [10.327, 2.69, 9.724], [3.332, 4.418, 10.228], [6.458, 9.821, 11.589], [3.552, 1.296, 6.056], [1.809, 5.321, 7.075], [0.781, 1.219, 12.594], [9.44, 5.14, 6.624], [1.423, 5.681, 8.628], [2.34, 0.419, 6.69], [10.1, 4.259, 11.936], [8.935, 7.883, 5.956], [7.305, 10.165, 7.542], [2.048, 10.244, 10.815], [0.889, 9.618, 14.811], [4.047, 4.688, 8.769], [1.264, 8.144, 6.455], [5.156, 1.198, 8.074], [0.493, 4.634, 6.355], [6.207, 7.87, 9.899], [5.675, 0.734, 11.428], [8.944, 0.166, 12.817], [9.471, 5.82, 8.102], [0.996, 1.225, 6.285], [10.416, 8.448, 5.552], [9.478, 5.645, 12.447], [2.024, 6.709, 6.209], [6.22, 2.295, 5.946], [6.49, 9.203, 6.494], [7.465, 2.416, 8.262], [5.609, 8.139, 7.349], [10.288, 7.044, 10.318], [2.268, 9.375, 6.168], [9.628, 1.487, 10.55], [5.518, 10.246, 5.759], [4.087, 5.271, 24.136], [7.983, 5.919, 20.156], [6.571, 10.52, 22.368], [8.046, 3.52, 23.755], [9.791, 7.026, 19.929], [3.948, 3.905, 13.756], [8.065, 8.346, 19.946], [1.321, 3.517, 22.37], [4.089, 8.769, 24.133], [6.568, 3.521, 22.373], [9.294, 3.528, 22.168], [4.089, 1.77, 24.133], [1.379, 7.069, 19.257], [5.456, 5.271, 22.663], [4.046, 10.522, 22.176], [9.197, 7.847, 15.348], [9.277, 3.558, 19.057], [1.321, 7.017, 22.372], [1.647, 1.765, 24.183], [9.341, 1.772, 24.122], [2.874, 1.533, 19.742], [0.208, 5.267, 22.655], [5.306, 8.594, 20.515], [6.901, 8.771, 24.184], [1.646, 5.264, 24.185], [4.371, 6.959, 18.581], [2.796, 9.261, 20.001], [5.333, 1.865, 20.594], [4.072, 2.05, 14.093], [0.211, 8.766, 22.652], [4.043, 7.022, 22.177], [5.537, 4.9, 20.295], [9.562, 0.28, 18.966], [2.56, 4.632, 20.007], [2.76, 1.506, 17.561], [7.051, 5.594, 17.924], [7.461, 4.214, 19.329], [0.211, 1.766, 22.652], [6.902, 1.769, 24.183], [4.209, 3.07, 17.955], [1.376, 10.624, 17.871], [4.612, 10.536, 19.854], [4.102, 3.442, 20.04], [1.647, 8.768, 24.183], [4.237, 10.682, 17.906], [6.57, 7.02, 22.373], [1.324, 10.517, 22.367], [3.102, 7.263, 20.074], [4.846, 8.605, 15.412], [6.622, 10.617, 19.271], [9.34, 5.272, 24.129], [0.731, 3.612, 19.761], [9.341, 8.768, 24.124], [8.047, 7.018, 23.756], [4.041, 3.525, 22.178], [9.294, 7.021, 22.168], [6.899, 5.27, 24.186], [2.792, 3.516, 23.762], [8.047, 10.518, 23.753], [5.458, 1.769, 22.661], [9.297, 10.52, 22.168], [2.794, 10.516, 23.759], [0.053, 8.911, 20.573], [4.972, 6.972, 16.482], [0.406, 1.805, 20.594], [6.47, 7.187, 19.38], [2.793, 7.016, 23.762], [5.459, 8.77, 22.661], [8.253, 10.239, 20.229], [1.3, 3.068, 17.893], [0.066, 5.298, 20.61], [1.094, 10.546, 19.836], [3.032, 8.27, 13.779], [1.25, 4.298, 12.041], [2.747, 1.938, 15.605], [6.657, 4.427, 13.982], [5.51, 2.321, 15.584], [6.405, 10.29, 16.52], [8.216, 6.45, 16.467], [6.785, 3.047, 17.722], [5.035, 4.787, 16.253], [10.423, 8.136, 12.757], [6.687, 6.539, 15.291], [8.838, 10.583, 15.475], [9.679, 9.417, 14.338], [6.605, 7.957, 17.555], [9.494, 2.063, 16.989], [9.464, 6.936, 17.936], [8.853, 4.892, 15.802], [1.088, 8.189, 17.006], [2.177, 4.514, 15.68]]}, "run_times": ["melt and quench of 2 cells with the learned potential PET-MAD, 64 runs (163 atoms): 2,901 to 10,385 s each on 4 vCPUs (AMD EPYC, Intel Xeon).", "r²SCAN relaxation, 127 runs (163 atoms): 127 to 1,508 s each on 16 vCPUs (AMD EPYC, Intel Xeon).", "HSE06 single point, 4 runs (163 atoms): 476 to 915 s each on 16 vCPUs (AMD EPYC, Intel Xeon)."]}